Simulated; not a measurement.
{"formula": "MnInCrSe3", "space_group": "Cmcm", "property": "band gap", "method": {"name": "HSE06, without phonons or spin–orbit coupling", "program": "dft", "known_error": "In our tests HSE06 left no gap in two magnets that are measured to have one of about 1 eV or more."}, "notes": ["The calculation keeps the crystal's symmetry, so it could miss a gap that needs orbitals or charges to order, or atoms to pair.", "The remaining notes are on the crystal's structure and ground state.", "Without a U, r²SCAN can turn an insulating sulfide or selenide with moments into a metal, as r²SCAN did GaV₄S₈ in our tests, though most such metals had no gap in HSE06 either.", "r²SCAN can give a metal moments that are too large, or that the real one lacks, and can choose the wrong order."], "caution": "The crystal's structure or ground state is in some doubt; see the notes after the results.", "values": {"band_gap_eV": 0.0}, "structure": {"cell": {"a": 3.807, "b": 13.265, "c": 10.376}, "sites": [["Mn", "4c", 0, 0.4179, 0.25], ["In", "4c", 0, 0.7264, 0.25], ["Cr", "4a", 0, 0, 0], ["Se", "4c", 0, 0.0472, 0.25], ["Se", "8f", 0, 0.37, 0.0221]], "relaxed_in": "r²SCAN", "starting_structure": "a calculated one from the Open Quantum Materials Database"}, "ground_state": {"method": "r²SCAN", "program": "dft", "energy_above_hull_meV_per_atom": 105, "band_gap_eV": 0.0, "magnetic_order": "ferrimagnetic"}, "notes_on_the_results": {"notes": ["Neither spin has a gap at the Fermi level in HSE06.", "The remaining notes are on the crystal's structure and ground state.", "The crystal's relaxation moved far from the starting structure."]}, "run_times": {"this_property": ["HSE06 single point with band energies (12 atoms, 81 k-points, bands at 8 k-points, spin-polarised): 1.9 min on 16 vCPUs (AMD EPYC).", "HSE06 single point with band energies (12 atoms, 81 k-points, bands at 8 k-points, spin-polarised): 78 s on 32 vCPUs (AMD EPYC).", "PBEsol+U single point, 2 runs (12 atoms, 12 k-points, spin-polarised): 15 to 17 s each on 4 vCPUs (Intel Xeon).", "PBEsol+U search for the lowest filling of the orbitals (12 atoms, 12 k-points, spin-polarised, light settings): 15 s on 4 vCPUs (Intel Xeon).", "Together these used 75 vCPU-minutes."]}}